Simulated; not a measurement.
{"formula": "C17H16BrNO", "space_group": "P2_1", "property": "orbital make-up of the electronic states", "method": {"name": "r²SCAN+rVV10, with Löwdin's projections of the states", "program": "our DFT code", "known_error": "In our tests on 61 crystals, our DFT code and VASP agreed within 0.05 eV on a centre and 1 point on a share nine times in ten, but another choice of orbitals often changes a share by 10 to 60% of itself, and typically moves a centre by 0.1 eV, or by 0.3 for an early metal's d and 0.7 for a metal's p."}, "notes": ["Our DFT code projects the states on free atoms' orbitals, made orthogonal by Löwdin's method, and our own script averages over energy, so counts and shares are approximate.", "A shell's centre is the mean energy of the middle 80% of its filled states, over all its element's atoms, and its marks are the means around their 10% and 90% points. Its count includes its share of the bonds, so a formally empty shell has one too.", "Energies are from the valence-band top, and states are counted down to −12 eV. A shell may have gaps between its marks, so its centre is a mean and needn't be a level. Weight in a distant band can pull a mark far out, and the centre too.", "The shares of the highest filled and the lowest empty state are means over any states that are degenerate with them. Those within 0.3 eV can differ, since a flatter band nearby can outweigh that state.", "The rest of the states lies in shells that aren't named, such as most elements' outer s, or in no orbital, as between the atoms.", "These states are calculated without spin–orbit coupling, which would split Br 4p.", "The remaining notes are on the crystal's structure and ground state.", "In a crystal of molecules, the gap in r²SCAN+rVV10 was typically 35 to 45% narrower than by G₀W₀ in our tests."], "caution": "Some of these results are doubtful; see the notes after them.", "structure": {"cell": {"a": 8.167, "b": 5.215, "c": 16.074, "beta": 92.5}, "sites": [["C", "2a", 0.0237, 0, 0.3552], ["C", "2a", 0.0475, 0.6372, 0.7212], ["C", "2a", 0.0612, 0.4595, 0.7962], ["C", "2a", 0.109, 0.1643, 0.4203], ["C", "2a", 0.148, 0.471, 0.948], ["C", "2a", 0.1564, 0.5763, 0.8686], ["C", "2a", 0.217, 0.7613, 0.7046], ["C", "2a", 0.2359, 0.5799, 0.0146], ["C", "2a", 0.2554, 0.7927, 0.8572], ["C", "2a", 0.3292, 0.7998, 0.005], ["C", "2a", 0.338, 0.9047, 0.9263], ["C", "2a", 0.332, 0.4786, 0.5945], ["C", "2a", 0.3427, 0.5691, 0.6763], ["C", "2a", 0.4135, 0.8105, 0.2994], ["C", "2a", 0.4272, 0.7185, 0.3806], ["C", "2a", 0.4452, 0.3034, 0.5664], ["C", "2a", 0.4719, 0.484, 0.729], ["H", "2a", 0.0319, 0.3018, 0.2669], ["H", "2a", 0.0615, 0.9085, 0.1846], ["H", "2a", 0.0588, 0.358, 0.422], ["H", "2a", 0.0729, 0.3026, 0.9569], ["H", "2a", 0.1107, 0.0731, 0.4813], ["H", "2a", 0.1175, 0.2789, 0.7778], ["H", "2a", 0.236, 0.1813, 0.4015], ["H", "2a", 0.1973, 0.9042, 0.6552], ["H", "2a", 0.2353, 0.5485, 0.5518], ["H", "2a", 0.3619, 0.024, 0.7726], ["H", "2a", 0.3129, 0.7484, 0.258], ["H", "2a", 0.3358, 0.5877, 0.4028], ["H", "2a", 0.3937, 0.8904, 0.0575], ["H", "2a", 0.41, 0.0765, 0.9179], ["H", "2a", 0.4365, 0.2362, 0.5026], ["H", "2a", 0.4849, 0.5564, 0.7922], ["O", "2a", 0.0167, 0.7679, 0.3625], ["N", "2a", 0.2682, 0.8999, 0.7791], ["Br", "2a", 0.2291, 0.4212, 0.1214]], "relaxed_in": "r²SCAN+rVV10", "starting_structure": "a measured one from the Crystallography Open Database"}, "values": {"filled_shells": {"C 2p": {"electrons_per_atom": 2.7, "centre_eV": -5.53, "lower_mark_eV": -9.5, "upper_mark_eV": -1.9}, "H 1s": {"electrons_per_atom": 0.7, "centre_eV": -6.27, "lower_mark_eV": -9.9, "upper_mark_eV": -3.8}, "O 2p": {"electrons_per_atom": 4.6, "centre_eV": -4.54, "lower_mark_eV": -7.9, "upper_mark_eV": -1.5}, "N 2p": {"electrons_per_atom": 3.6, "centre_eV": -5.48, "lower_mark_eV": -10.1, "upper_mark_eV": -0.2}, "Br 4p": {"electrons_per_atom": 5.1, "centre_eV": -3.15, "lower_mark_eV": -6.2, "upper_mark_eV": -1.9}}, "shares_within_0.3_eV_of_the_valence_band_top_percent": {"C 2p": 55, "N 2p": 32, "Br 4p": 8, "H 1s": 2, "the rest": 3}, "shares_within_0.3_eV_of_the_conduction_band_bottom_percent": {"C 2p": 64, "O 2p": 21, "H 1s": 7, "the rest": 7}, "shares_of_the_highest_filled_state_percent": {"C 2p": 55, "N 2p": 31, "Br 4p": 9, "H 1s": 2, "the rest": 3}, "shares_of_the_lowest_empty_state_percent": {"C 2p": 71, "O 2p": 15, "H 1s": 5, "the rest": 8}}, "ground_state": {"method": "r²SCAN+rVV10", "program": "our DFT code", "energy_above_hull_meV_per_atom": 202, "magnetic_order": "none"}, "notes_on_the_results": {"notes": ["What a shell has below the lowest energy that is counted, as in the 2s bands of N, O and F, is left out, so its count can be short. That limit may run through a band here, so the marks and centres of N 2p may depend on it.", "The remaining notes are on the crystal's structure and ground state.", "Its volume ends 7% smaller than in the measured structure from which it began. The calculation leaves out thermal and zero-point expansion."]}, "run_times": {"this_property": ["Our DFT code, r²SCAN+rVV10 single point with density of states (72 atoms, 45 k-points, 308-point k-mesh for the density of states): 5.2 min on 16 vCPUs (Intel Xeon)."]}}